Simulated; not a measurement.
{"formula": "TaNi6Zn", "space_group": "P4/mmm", "property": "electric field gradients and quadrupole couplings", "method": {"name": "r²SCAN", "program": "our DFT code", "known_error": "In our tests on 74 crystals, none a known magnet or with a U, 83 quadrupole couplings lay typically 10% from the measured ones, but small ones can be far off, and in four salts with nearly degenerate d orbitals Fe's Mössbauer splittings were mostly 1.6 to 3 times too large."}, "notes": ["The gradients are for atoms at rest. Vzz is the tensor's principal value of largest size. A coupling is the size of eQVzz/h, for the isotope's tabulated quadrupole moment Q (Stone, IAEA, INDC(NDS)-0833, 2021). A site's number counts its element's sites in the structure's order.", "Spin–orbit coupling is left out, which can move the gradients at and beside Ta. In our tests it moved some heavy elements' by next to nothing, and Bi's in Bi₂Se₃ by over half.", "The gradients are those of the magnetic state, whose order, uneven filling of the orbitals or slight distortion can give a site a gradient or an asymmetry that the structure's symmetry forbids. Where it makes a site's atoms differ, the largest is given. An NQR line leaves out the hyperfine field of that order, which would split it."], "caution": "Some of these results are doubtful; see the notes after them.", "values": {"sites": {"Ta": {"Vzz_1e21_V_per_m2": 1.92, "asymmetry": 0.0, "isotope": "181Ta", "quadrupole_coupling_size_MHz": 147, "highest_NQR_line_MHz": 31.5}, "Ni1": {"Vzz_1e21_V_per_m2": -3.83, "asymmetry": 0.0, "isotope": "61Ni", "quadrupole_coupling_size_MHz": 15.0, "highest_NQR_line_MHz": 7.49}, "Ni2": {"Vzz_1e21_V_per_m2": 0.13, "asymmetry": 0.0, "isotope": "61Ni", "quadrupole_coupling_size_MHz": 0.523, "highest_NQR_line_MHz": 0.261}, "Ni3": {"Vzz_1e21_V_per_m2": -2.45, "asymmetry": 0.05, "isotope": "61Ni", "quadrupole_coupling_size_MHz": 9.59, "highest_NQR_line_MHz": 4.8}, "Zn": {"Vzz_1e21_V_per_m2": 0.59, "asymmetry": 0.0, "Vzz_axis": "along c", "isotope": "67Zn", "quadrupole_coupling_size_MHz": 1.73, "highest_NQR_line_MHz": 0.518}}}, "structure": {"cell": {"a": 3.607, "c": 7.05}, "sites": [["Ta", "1a", 0, 0, 0], ["Ni", "1c", 0.5, 0.5, 0], ["Ni", "1d", 0.5, 0.5, 0.5], ["Ni", "4i", 0, 0.5, 0.2547], ["Zn", "1b", 0, 0, 0.5]], "relaxed_in": "r²SCAN", "starting_structure": "a guess, made by putting other elements into another crystal's structure, and relaxing or resizing it with learned potentials"}, "ground_state": {"method": "r²SCAN", "program": "our DFT code", "energy_above_hull_meV_per_atom": 0, "magnetic_order": "ferromagnetic"}, "notes_on_the_results": {"notes": ["The gradient at Ni1, Ni2 and Ni3 is less sure than the known error says. In our repeats of gradients over 0.3 × 10²¹ V/m² that passed our other checks, our DFT code's and VASP's sizes differed by over a quarter at 17 of 48 sites of Ni and 12 of 44 of Ir, against 4% of all others.", "At Ta, Ni1, Ni2 and Ni3, a coarser mesh of k-points may change the gradient by up to a quarter, or by 0.04 × 10²¹ V/m² where it is small.", "The remaining notes are on the crystal's structure and ground state.", "DFT often gives a metal weak moments that the real one lacks, so this one's may not be real."]}, "run_times": {"this_property": ["Our DFT code, r²SCAN single point with electric field gradients, 2 runs (8 atoms, spin-polarised): 46 s (1,944 k-points) and 77 s (4,096 k-points) on 16 vCPUs (AMD EPYC)."]}}